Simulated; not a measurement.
{"formula": "K3Na3CdCl8", "space_group": "R-3m", "property": "relaxed structure and formation energy", "method": {"name": "r²SCAN+rVV10", "program": "dft"}, "notes": ["A learned potential took the relaxation's first steps, and DFT finished it. No distortion of lower symmetry was looked for, except any that an order of spins or orbitals brings, so the crystal may be unstable against one.", "The hull is built from a list of measured and predicted phases of these elements, in the same method. Most of those were relaxed by a learned potential and then loosely by DFT, which in a few left the potential's cell as it was.", "A label such as Cl1 counts that element's sites, in the structure's order.", "The formation energy is relative to bcc K, bcc Na, hcp Cd and Cl₂ molecules.", "Our list of phases has no other structure of this formula, so none was compared.", "The gap of a halide in r²SCAN+rVV10 is typically 25 to 35% too narrow, by our tests."], "values": {"formation_energy_eV_per_atom": -2.052, "energy_above_hull_meV_per_atom": 26, "cohesive_energy_eV_per_atom": 3.25, "band_gap_eV": 4.76, "gap_is_direct": false, "least_direct_gap_eV": 4.78, "density_g_per_cm3": 2.4, "volume_Å3_per_atom": 26.81, "magnetic_order": "none", "dimensions_of_bonding": 3, "is_polar": false, "nearest_neighbours_Å": {"Cd–Cl": 2.66, "Na–Cl": 2.81, "K–Cl": 3.07}, "neighbours": {"K": "6 Cl at 3.07 Å [KCl₆ octahedron, angles 77 to 103°]", "Na": "6 Cl (2 at 2.81 and 4 at 2.82 Å) [NaCl₆ octahedron, angles 82 to 98°]", "Cd": "6 Cl at 2.66 Å [CdCl₆ octahedron]", "Cl1": "3 Na at 2.81 Å and 3 K at 3.07 Å", "Cl2": "1 Cd at 2.66 Å, 2 Na at 2.82 Å and 2 K at 3.07 Å"}, "lowest_mixture_of_other_formulas": [{"formula": "K4CdCl6", "space_group": "R-3c", "share_of_atoms": 0.489, "formation_energy_eV_per_atom": -2.081, "structure_is_from": "the Materials Project"}, {"formula": "NaCl", "space_group": "Fm-3m", "share_of_atoms": 0.4, "formation_energy_eV_per_atom": -2.147, "structure_is_from": "the Materials Project"}, {"formula": "KCdCl3", "space_group": "Pnma", "share_of_atoms": 0.111, "formation_energy_eV_per_atom": -1.818, "structure_is_from": "the Materials Project"}], "energy_above_that_mixture_meV_per_atom": 26}, "structure": {"cell": {"a": 8.097, "c": 21.25}, "sites": [["K", "9d", 0.5, 0, 0.5], ["Na", "9e", 0.5, 0, 0], ["Cd", "3a", 0, 0, 0], ["Cl", "6c", 0, 0, 0.26], ["Cl", "18h", 0.1576, 0.8424, 0.0694]], "relaxed_in": "r²SCAN+rVV10", "before_relaxation": {"source": "a calculated one from the Alexandria database", "space_group": "R-3m", "cell": {"a": 8.302, "c": 21.616}, "sites": [["K", "9d", 0.5, 0, 0.5], ["Na", "9e", 0.5, 0, 0], ["Cd", "3a", 0, 0, 0], ["Cl", "6c", 0, 0, 0.2593], ["Cl", "18h", 0.1553, 0.8447, 0.0688]]}}, "notes_on_the_results": {"notes": ["Through its 6 Cl, Na shares edges with 4 Na and 2 Cd. Through its 6 Cl, Cd shares edges with 6 Na. That count leaves out K.", "No moments survive from a start with parallel spins.", "The band gap is indirect, from the zone-boundary point k = (0, 0.5, 1) to Γ. The least direct gap lies at Γ. Here k is in the reciprocal axes of the conventional cell."], "on_the_method": {"known_error": "On compounds with a large volume per atom in our tests, it missed measured formation enthalpies by 0.06 eV per atom and volumes by 1.7% on average. Its competing phases and elements may have used any of our builds. Put on one zero, their energies agreed within 0.13 meV per atom in nine of ten, but about one magnetic run in fifty ended in another state."}}, "run_times": {"relaxation_and_ground_state": ["The learned potential PET-MAD, first guess at the structure, which DFT may not use (15 atoms): 10 s on 4 vCPUs (AMD EPYC).", "r²SCAN+rVV10 single point, 2 runs (15 atoms): 16 s (3×3×3 k-mesh, spin-polarised) and 16 s (100 k-points) on 4 vCPUs (Intel Xeon).", "r²SCAN+rVV10 relaxation (15 atoms, 3×3×3 k-mesh, 5 steps): 4 s on 16 vCPUs (AMD EPYC).", "r²SCAN+rVV10 single point with band energies (15 atoms, 3×3×3 k-mesh, bands at 36 k-points): 9 s on 16 vCPUs (Intel Xeon).", "r²SCAN+rVV10 single point with band energies (15 atoms, 3×3×3 k-mesh, bands at 19 k-points): 17 s on 4 vCPUs (Intel Xeon).", "Together these used 7.4 vCPU-minutes."]}}